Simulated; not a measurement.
{"title": "an adsorbed RuOF₂ taking F from the terrace, and leaving as RuOF₃, on Ru(0001) with 4 F on the cell's terrace", "sort": "a metal adatom's uptake of a ligand, and its desorption", "process": "chemical etching, by neutral molecules or atoms in a vacuum, with no ions, light or solvent", "equation": "*RuOF₂ + *F → RuOF₃(g)", "notation": "A star marks an atom or group that is bound to the metal, and (g) one molecule in the gas. The adatom is written with every ligand that touches it, whether or not that also touches the terrace.", "surface": "Ru(0001), with one Ru adatom as *RuOF₂, and 4 further F on the terrace in each cell (4.0 per nm²). A learned potential relaxed 240 arrangements, and DFT 3 of the lowest that have just those ligands on the adatom, a further F near it and a whole terrace. The lowest that kept those ligands and the terrace in DFT is used, and another form may be lower.", "series": [{"series": "A metal's adatom takes a ligand from the terrace and desorbs (the element that it takes: F; the atoms of that element that it already has: 2; its other ligands, which are O atoms: 1; the atoms of that element on the cell's terrace: 4)", "what_changes": "the metal and its face", "here": "Ru on Ru(0001)"}, {"series": "A metal's adatom takes a ligand from the terrace and desorbs (the metal and its face: Ru on Ru(0001); the atoms of that element that it already has: 2; its other ligands, which are O atoms: 1; the atoms of that element on the cell's terrace: 4)", "what_changes": "the element that it takes", "here": "F"}, {"series": "A metal's adatom takes a ligand from the terrace and desorbs (the metal and its face: Ru on Ru(0001); the element that it takes: F; its other ligands, which are O atoms: 1; the atoms of that element on the cell's terrace: 4)", "what_changes": "the atoms of that element that it already has", "here": 2}, {"series": "A metal's adatom takes a ligand from the terrace and desorbs (the metal and its face: Ru on Ru(0001); the element that it takes: F; the atoms of that element that it already has: 2; the atoms of that element on the cell's terrace: 4)", "what_changes": "its other ligands, which are O atoms", "here": 1}, {"series": "A metal's adatom takes a ligand from the terrace and desorbs (the metal and its face: Ru on Ru(0001); the element that it takes: F; the atoms of that element that it already has: 2; its other ligands, which are O atoms: 1)", "what_changes": "the atoms of that element on the cell's terrace", "here": 4}], "method": {"slab": "The slab was cut from the bulk crystal, with 4 atomic layers. The lowest 2 are held at the bulk's places. For this record DFT relaxed all but the 32 held atoms of the slab's 72 (Ru₆₅OF₆), in a periodic cell of 10.79 by 10.79 Å at 120° (1.01 nm²) that is 22.5 Å high.", "dft": "Plane-wave PAW DFT, with a cutoff of 570 eV (around which the plane waves fade out), a 3×3 mesh of k-points shifted from Γ by 0.5 and 0.5 of a step, Gaussian smearing of 0.2 eV and a dipole correction. Each gas is one molecule in a box, at the same cutoff. Structures were converged on r²SCAN+rVV10's own forces, to 0.03 eV/Å unless a doubt says otherwise, by our optimiser, in which a learned potential only chooses the next point. Each energy is then a single point with a search for lower electronic states, magnetic ones included. The values in rev-vdW-DF2 and RPBE are such single points on r²SCAN+rVV10's structures, and not those methods' own minima or saddles. RPBE has no dispersion term, so can put a state that dispersion binds, as it does a large adsorbed molecule, far too high.", "search": "Paths were searched with the potential PET-MAD (PET-MAD-S 1.6, learned from r²SCAN without spin), with D3(BJ) added. From 2 choices of reacting atoms it relaxed 381 poses with the bonds half made, tried to climb from 7 of them to saddles, and drove the bonds from 40 other starts, and found 43 paths, repeats included. The choices were of these sorts: with F pulled along the terrace; with F pulled off the terrace. 5 of the lowest paths were then tried in DFT. The record gives the lowest, preferring those without side reactions. Each saddle has a negative curvature in DFT, and was followed down on both sides. A lower path, or another reaction altogether, may exist. Beside those counts, a second search from 47 new starts, with another learned potential, offered DFT two further paths. A further search with the first potential set a terrace's F down all around the group, and pulled it in from 8 places where it came to rest. That gave no path, or none that looked clearly better, for DFT to follow.", "zero_point_terms": "They are harmonic, from the vibrations of 9 atoms at and around the reacting bonds, with all the others held.", "warnings": "The optimiser's points go through the program's interface for dynamics, which can warn of a trajectory's energy whenever the search jumps to an unrelated structure. A real change of electronic state at a given structure shows against its single point, and is then listed as a doubt."}, "known_errors": ["This sort of step hasn't been checked against measurements. In a related check of 14 measured bonds of H, O, Cl and I atoms to metals, r²SCAN+rVV10 overbound by a mean 12% (28% in the four with a halogen), where RPBE erred by 5%.", "In 25 such steps whose site and path were searched again, from other seeds and harder, the barrier moved by a mean 0.09 eV (16%). It fell by 0.1 to 0.2 eV in four, and rose by 0.1 to 0.5 eV in six. ", "Energies are electronic ones, extrapolated to no smearing, with no zero-point, thermal or entropy terms and no spin–orbit coupling. They hold for this slab and coverage, and the slab's size wasn't varied for this case.", "The adatom stands for one that a step edge, an ion or earlier etching has supplied, and the cost of making it isn't included. Real metals often etch through a thicker reacted layer, or as dimers and trimers, which weren't calculated."], "doubts": ["The leaving molecule has an open shell, for which semilocal DFT without spin–orbit coupling is less sure. That bears only on the energies to the gas.", "Some of these results are doubtful; see the notes after them."], "reacting_bonds": {"mechanism_searched": "The adatom binds one more F, which may also stay bound to the terrace. The path ends at the adsorbed RuOF₃, if that has a minimum, and the desorption is then given only as an energy.", "bonds_to_form": ["Ru65–F69"], "bonds_free_to_break_or_stay": ["Ru64–F69", "Ru61–F69", "Ru49–F69"]}, "outcome": "One saddle was found on the path. The step's largest rise is from the surface before the step to the products apart. Another ligand's bond also changes on the way, so the path isn't that of this uptake alone. At the path's end the new ligand is on 1 terrace atom.", "values": [{"quantity": "barrier, on a path with further reactions", "definition": "The energy of the saddle less that of the surface before the step.", "eV": {"r²SCAN+rVV10": 0.51, "rev-vdW-DF2": 0.44, "RPBE": 0.43}, "agreement": "The slab's 2 methods with dispersion span 0.07 eV, or 14% of r²SCAN+rVV10's value.", "zero_point_term_to_add_eV": {"r²SCAN+rVV10": -0.01}}, {"quantity": "reverse barrier, with further reactions", "definition": "The energy of the saddle less that of the path's end. It isn't that of the equation as written, since other bonds have changed too (in the path's end, Ru65–F68 parted).", "eV": {"r²SCAN+rVV10": 0.42, "rev-vdW-DF2": 0.37, "RPBE": 0.34}, "agreement": "The slab's 2 methods with dispersion span 0.05 eV, or 12% of r²SCAN+rVV10's value.", "zero_point_term_to_add_eV": {"r²SCAN+rVV10": -0.01}}, {"quantity": "largest rise", "definition": "Each method's own largest rise from one state to a later one, between the reactants and the products, among the states that it calculated. In r²SCAN+rVV10 it's from the surface before the step to the products apart.", "eV": {"r²SCAN+rVV10": 5.04, "rev-vdW-DF2": 4.55, "RPBE": 2.92}, "agreement": "The slab's 2 methods with dispersion span 0.49 eV, or 10% of r²SCAN+rVV10's value.", "zero_point_term_to_add_eV": {"r²SCAN+rVV10": -0.03}}, {"quantity": "reaction energy", "definition": "The energy of the products apart less that of the surface before the step. It's negative where the step releases energy. The surface after is the lowest of 3 relaxed forms.", "eV": {"r²SCAN+rVV10": 5.04, "rev-vdW-DF2": 4.55, "RPBE": 2.92}, "agreement": "The slab's 2 methods with dispersion agree on the sign, and span 0.49 eV, or 10% of r²SCAN+rVV10's value. RPBE, without dispersion, has the same sign as r²SCAN+rVV10.", "zero_point_term_to_add_eV": {"r²SCAN+rVV10": -0.03}}, {"quantity": "reaction energy before anything leaves, with further reactions", "definition": "The energy of the path's end less that of the surface before the step. The path's end may not be the adsorbed product's lowest form. It isn't that of the equation as written, since other bonds have changed too (in the path's end, Ru65–F68 parted).", "eV": {"r²SCAN+rVV10": 0.1, "rev-vdW-DF2": 0.07, "RPBE": 0.09}, "agreement": "The slab's 2 methods with dispersion agree on the sign, and span 0.03 eV. RPBE, without dispersion, has the same sign as r²SCAN+rVV10.", "zero_point_term_to_add_eV": {"r²SCAN+rVV10": 0.0}}, {"quantity": "desorption energy of what leaves, with further reactions", "definition": "The energy of the products apart less that of the path's end. It includes the surface's relaxation afterwards, and no barrier to it was searched for. The path's end may not be the adsorbed product's lowest form. It isn't that of the equation as written, since other bonds have changed too (in the path's end, Ru65–F68 parted).", "eV": {"r²SCAN+rVV10": 4.94, "rev-vdW-DF2": 4.49, "RPBE": 2.83}, "agreement": "The slab's 2 methods with dispersion agree on the sign, and span 0.45 eV, or 9% of r²SCAN+rVV10's value. RPBE, without dispersion, has the same sign as r²SCAN+rVV10.", "zero_point_term_to_add_eV": {"r²SCAN+rVV10": -0.03}}, {"quantity": "reaction energy to the lowest adsorbed product found", "definition": "The energy of the lowest adsorbed product of a separate search, to which no path was calculated, less that of the surface before the step. In it the adatom is on 3 terrace atoms, and has F at 2.00 Å (on 1 terrace atom), F at 2.02 Å (on 1 terrace atom), O at 2.04 Å (on 2 terrace atoms) and F at 2.05 Å (on 1 terrace atom).", "eV": {"r²SCAN+rVV10": 0.12, "rev-vdW-DF2": 0.25, "RPBE": 0.4}, "agreement": "The slab's 2 methods with dispersion agree on the sign, and span 0.13 eV, or 108% of r²SCAN+rVV10's value. RPBE, without dispersion, has the same sign as r²SCAN+rVV10."}, {"quantity": "desorption energy from the lowest adsorbed product found", "definition": "The energy of the products apart less that of this adsorbed product. No barrier to it was searched for.", "eV": {"r²SCAN+rVV10": 4.92, "rev-vdW-DF2": 4.31, "RPBE": 2.52}, "agreement": "The slab's 2 methods with dispersion agree on the sign, and span 0.61 eV, or 12% of r²SCAN+rVV10's value. RPBE, without dispersion, has the same sign as r²SCAN+rVV10."}], "notes": ["In the surface after the step the other adsorbed F atoms are in the lowest arrangement that was relaxed for this record, so the energies to the gas include their rearranging."], "states": {"about": "All of these are r²SCAN+rVV10's, unless a key names another method. An atom's number is its place in the cell, and a bonded neighbour is any atom within about 1.3 times the sum of the covalent radii, which at a saddle can be a mere contact. Energies count from the surface before the step, with any arriving gas far away. An imaginary wavenumber is from DFT's curvature along a direction that the optimiser's model gave, so its size is a lower limit. Atoms' moments are Hirshfeld's. Where a molecule has no bound empty level, its LUMO is a state of its box. A d band's centre is taken from 10 eV below the Fermi level to 5 eV above. The dipole is the whole cell's, and is positive where its positive end is on top.", "in_order": [{"state": "the surface before the step", "is": "a minimum", "energy_eV": 0.0, "lengths_Å": {"Ru65–F69": 4.33, "Ru64–F69": 2.27, "Ru61–F69": 2.23, "Ru49–F69": 2.19}, "bonded_neighbours_Å": {"Ru49": "F69 2.19, 9 Ru at 2.55 to 2.75", "Ru61": "F69 2.23, 9 Ru at 2.54 to 2.74", "Ru64": "F69 2.27, 9 Ru at 2.54 to 2.75", "Ru65": "F67 1.86, F68 2.04, O66 1.98, Ru59 2.32, Ru55 2.45, Ru60 2.57", "F69": "Ru49 2.19, Ru61 2.23, Ru64 2.27"}, "bader_charges_e": {"Ru49": 0.19, "Ru61": 0.19, "Ru64": 0.18, "Ru65": 1.0, "F69": -0.64}, "work_function_eV": 6.51, "d_band_centres_from_the_fermi_level_eV": {"Ru49": -1.78, "Ru61": -1.78, "Ru64": -1.79, "Ru65": -1.66}, "dipole_e_Å": -0.79}, {"state": "the path's start", "is": "a minimum", "energy_eV": 0.0, "lengths_Å": {"Ru65–F69": 4.33, "Ru64–F69": 2.27, "Ru61–F69": 2.23, "Ru49–F69": 2.19}}, {"state": "the saddle", "is": "a saddle", "energy_eV": 0.51, "lengths_Å": {"Ru65–F69": 2.44, "Ru64–F69": 1.99, "Ru61–F69": 3.46, "Ru49–F69": 3.71}, "angles_deg": {"Ru64–F69–Ru65": 100, "Ru61–F69–Ru65": 101, "Ru49–F69–Ru65": 139}, "imaginary_wavenumber_per_cm": 110, "bonded_neighbours_Å": {"Ru49": "9 Ru at 2.54 to 2.74", "Ru61": "9 Ru at 2.53 to 2.72", "Ru64": "F69 1.99, 9 Ru at 2.56 to 2.72", "Ru65": "F67 1.86, F68 2.32, O66 1.97, Ru59 2.24, Ru55 2.57, Ru60 2.57", "F69": "Ru64 1.99"}, "bader_charges_e": {"Ru49": 0.01, "Ru61": 0.05, "Ru64": 0.31, "Ru65": 1.08, "F69": -0.63}, "work_function_eV": 6.64, "dipole_e_Å": -0.85}, {"state": "the path's end", "is": "a minimum", "energy_eV": 0.1, "lengths_Å": {"Ru65–F69": 2.16, "Ru64–F69": 2.09, "Ru61–F69": 3.4, "Ru49–F69": 3.88}, "bonded_neighbours_Å": {"Ru49": "9 Ru at 2.54 to 2.73", "Ru61": "F68 2.17, 9 Ru at 2.57 to 2.71", "Ru64": "F69 2.09, 9 Ru at 2.57 to 2.72", "Ru65": "F67 1.86, F69 2.16, O66 1.97, Ru59 2.23, Ru55 2.60, Ru60 2.63", "F69": "Ru64 2.09, Ru65 2.16"}, "bader_charges_e": {"Ru49": 0.01, "Ru61": 0.19, "Ru64": 0.25, "Ru65": 1.0, "F69": -0.65}, "work_function_eV": 6.57, "dipole_e_Å": -0.81, "other_bonds_since_the_reactants": "Ru57–F68 and Ru61–F68 formed, and Ru65–F68 parted"}, {"state": "the surface after the step", "is": "a minimum", "bonded_neighbours_Å": {"Ru49": "9 Ru at 2.56 to 2.71", "Ru61": "9 Ru at 2.55 to 2.72", "Ru64": "F70 2.26, 9 Ru at 2.57 to 2.72"}, "bader_charges_e": {"Ru49": -0.04, "Ru61": -0.03, "Ru64": 0.13}, "work_function_eV": 5.48, "dipole_e_Å": -0.19}, {"state": "the leaving gas", "is": "a molecule of RuOF₃", "lengths_Å": {"Ru65–F69": 1.84}, "bonded_neighbours_Å": {"Ru65": "O66 1.63, F68 1.84, F69 1.84, F67 1.85", "F69": "Ru65 1.84"}, "bader_charges_e": {"Ru65": 2.15, "F69": -0.53}, "moments_muB": {"molecule": 1.0, "Ru65": 0.69, "O66": 0.15}, "homo_lumo_gap_eV": {"r²SCAN+rVV10": 1.28}}]}, "structures": {"about": "Positions in Å of the reacting groups and the atoms that hold them, with the vacuum along +z. The minima and saddles are r²SCAN+rVV10's. The slab is periodic in its plane, so two bonded atoms may be printed a cell apart.", "the path's start": "Ru49 6.71 10.12 12.28; Ru54 2.71 3.15 12.37; Ru55 1.25 5.41 12.36; Ru57 1.36 10.15 12.27; Ru59 4.16 5.40 12.37; Ru60 2.70 7.85 12.39; Ru61 4.10 10.11 12.29; Ru64 5.42 7.85 12.27; Ru65 2.80 5.99 14.16; O66 1.91 4.24 13.88; F67 3.04 5.72 15.99; F68 3.16 7.98 14.42; F69 5.44 9.41 13.92", "the saddle": "Ru49 6.73 10.14 12.30; Ru54 2.67 3.16 12.39; Ru55 1.29 5.43 12.39; Ru57 1.36 10.14 12.27; Ru59 4.20 5.37 12.32; Ru60 2.68 7.88 12.36; Ru61 4.08 10.13 12.29; Ru64 5.38 7.81 12.32; Ru65 3.07 6.06 14.13; O66 2.03 4.40 13.94; F67 3.45 5.81 15.94; F68 2.59 8.32 14.32; F69 5.06 7.46 14.25", "the path's end": "Ru49 6.73 10.14 12.31; Ru54 2.66 3.15 12.39; Ru55 1.31 5.44 12.40; Ru57 1.37 10.10 12.24; Ru59 4.21 5.36 12.29; Ru60 2.68 7.87 12.34; Ru61 4.03 10.12 12.30; Ru64 5.36 7.80 12.33; Ru65 3.15 6.00 14.15; O66 1.99 4.42 13.95; F67 3.52 5.71 15.94; F68 2.79 9.39 13.93; F69 4.74 7.46 14.30"}, "notes_on_the_results": {"doubts": ["By the path's end, Ru65–F68 parted too. The equation doesn't show that, and the energies include it."]}, "run_times": ["search for an adatom's site with the learned potential PET-MAD and D3(BJ), 2 runs (72 atoms): 796 s each on 16 vCPUs (AMD EPYC).", "r²SCAN+rVV10 relaxation, with the learned potential PET-MAD choosing the steps, 10 runs (67 to 72 atoms): 140 to 491 s each on 16 vCPUs (AMD EPYC, Intel Xeon).", "r²SCAN+rVV10 single point, with a search for lower electronic states, 13 runs (67 to 72 atoms): 632 to 1,804 s each on 16 vCPUs (AMD EPYC, Intel Xeon).", "r²SCAN+rVV10 relaxations of a molecule in the DFT code, from several shapes and spins (5 atoms): 1,298 s on 8 vCPUs (AMD EPYC).", "starts for a second search with the learned potential PET-MAD and D3(BJ), 2 runs (72 atoms): 199 to 421 s each on 8 vCPUs (AMD EPYC).", "searches for saddles and their ends with a learned potential, and not DFT, 2 runs (72 atoms): 20 to 54 s each on one shared H100.", "single points on a second search's paths with the learned potential PET-MAD and D3(BJ), 2 runs (72 atoms): 53 to 66 s each on 4 vCPUs (AMD EPYC, Intel Xeon).", "search for the step's paths with the learned potential PET-MAD and D3(BJ), 2 runs (72 atoms): 674 to 1,748 s each on 16 vCPUs (Intel Xeon).", "r²SCAN+rVV10 search for saddles and their ends in the DFT code, with the learned potential PET-MAD choosing the steps (72 atoms): 3,348 s on 16 vCPUs (AMD EPYC).", "relaxations with the learned potential PET-MAD and D3(BJ) (67 atoms): 352 s on 8 vCPUs (AMD EPYC).", "r²SCAN+rVV10 relaxation of a molecule in the DFT code, with the learned potential PET-MAD choosing the steps, 3 runs (5 atoms): 302 to 618 s each on 8 vCPUs (AMD EPYC).", "r²SCAN+rVV10 single point of a molecule in the DFT code, with a search for lower electronic states, 2 runs (5 atoms): 93 to 106 s each on 8 vCPUs (AMD EPYC).", "rev-vdW-DF2 single point of a molecule in the DFT code, with a search for lower electronic states (5 atoms): 90 s on 8 vCPUs (AMD EPYC).", "RPBE single point of a molecule in the DFT code, with a search for lower electronic states (5 atoms): 53 s on 8 vCPUs (AMD EPYC).", "rev-vdW-DF2 single point, with a search for lower electronic states, 2 runs (72 atoms): 335 to 412 s each on 16 vCPUs (AMD EPYC).", "RPBE single point, with a search for lower electronic states, 2 runs (72 atoms): 435 to 520 s each on 16 vCPUs (AMD EPYC, Intel Xeon).", "rev-vdW-DF2 single points on 3 structures in the DFT code, with a search for lower electronic states (72 atoms): 1,760 s on 16 vCPUs (AMD EPYC).", "RPBE single points on 3 structures in the DFT code, with a search for lower electronic states (72 atoms): 887 s on 16 vCPUs (AMD EPYC).", "r²SCAN+rVV10 force constants by finite differences in the DFT code, 4 runs (67 to 72 atoms): 1,052 to 2,421 s each on 16 vCPUs (AMD EPYC, Intel Xeon).", "r²SCAN+rVV10 force constants by finite differences in the DFT code (5 atoms): 411 s on 8 vCPUs (AMD EPYC).", "search for paths from an adatom's other sides with the learned potential PET-MAD and D3(BJ) (72 atoms): 958 s on 16 vCPUs (AMD EPYC)."]}